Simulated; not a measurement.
{"formula": "CoIrBi6", "space_group": "C2/m", "property": "electric field gradients and quadrupole couplings", "method": {"name": "r²SCAN+rVV10", "program": "dft", "known_error": "These runs use's own PAW data, which differ from the ground state's."}, "notes": ["Spin–orbit coupling is left out, which can move the gradients at and beside Ir and Bi. In our tests it moved some heavy elements' by next to nothing, and Bi's in Bi₂Se₃ by over half.", "The remaining notes are on the crystal's structure and ground state.", "r²SCAN puts the magnetic metals Cr, Fe and Co too low in energy beside many of their compounds, so one that has been made can seem unstable, most of all where that element is among its competing phases."], "caution": "Some of these results are doubtful; see the notes after them.", "values": {"sites": {"Co": {"Vzz_1e21_V_per_m2": 0.82, "asymmetry": 0.92, "isotope": "59Co", "quadrupole_coupling_size_MHz": 8.33, "highest_NQR_line_MHz": 1.62}, "Ir": {"Vzz_1e21_V_per_m2": -2.48, "asymmetry": 0.31, "isotope": "191Ir", "quadrupole_coupling_size_MHz": 48.9, "highest_NQR_line_MHz": 24.8}, "Bi1": {"Vzz_1e21_V_per_m2": -38.2, "asymmetry": 0.87, "Vzz_axis": "along b", "isotope": "209Bi", "quadrupole_coupling_size_MHz": 390, "highest_NQR_line_MHz": 60.8}, "Bi2": {"Vzz_1e21_V_per_m2": -35.8, "asymmetry": 0.46, "Vzz_axis": "along b", "isotope": "209Bi", "quadrupole_coupling_size_MHz": 365, "highest_NQR_line_MHz": 59.8}, "Bi3": {"Vzz_1e21_V_per_m2": -37.2, "asymmetry": 0.67, "Vzz_axis": "at 27° to its shortest bond (to Co)", "isotope": "209Bi", "quadrupole_coupling_size_MHz": 380, "highest_NQR_line_MHz": 61.0}, "Bi4": {"Vzz_1e21_V_per_m2": -37.3, "asymmetry": 0.67, "Vzz_axis": "along c", "isotope": "209Bi", "quadrupole_coupling_size_MHz": 381, "highest_NQR_line_MHz": 61.1}}}, "structure": {"cell": {"a": 13.457, "b": 9.558, "c": 9.553, "beta": 134.74}, "sites": [["Co", "4e", 0.25, 0.25, 0], ["Ir", "4f", 0.25, 0.25, 0.5], ["Bi", "4i", 0.1555, 0, 0.3166], ["Bi", "4i", 0.1615, 0, 0.9897], ["Bi", "8j", 0.0062, 0.3332, 0.665], ["Bi", "8j", 0.1668, 0.3411, 0.1614]], "relaxed_in": "r²SCAN+rVV10", "starting_structure": "a calculated one from the Alexandria database"}, "ground_state": {"method": "r²SCAN+rVV10", "program": "dft", "energy_above_hull_meV_per_atom": 65, "magnetic_order": "none"}, "notes_on_the_results": {"notes": ["The gradients are for atoms at rest. Vzz is the tensor's principal value of largest size. A coupling is the size of eQVzz/h, for the isotope's tabulated quadrupole moment Q (Stone, IAEA, INDC(NDS)-0833, 2021, and for Bi arXiv:2503.19488). A site's number counts its element's sites in the structure's order.", "By Löwdin's projections in the DFT code, Bi1's p orbital along the axis of Vzz holds 1.14 electrons, and the two across it 1.01 each on average; Bi3's p orbital along the axis of Vzz holds 1.16 electrons, and the two across it 1.02 each on average; Bi4's p orbital along the axis of Vzz holds 1.16 electrons, and the two across it 1.02 each on average. These counts move charge from anions to cations, so they compare only between sites with like neighbours, and to about 0.03 electron. In our tests an imbalance of under 0.2 electron followed the gradient poorly.", "The gradient at Ir is less sure than the known error says.", "At Co and Ir, a coarser mesh of k-points may change the gradient by up to a quarter, or by 0.04 × 10²¹ V/m² where it is small.", "Where the asymmetry is near 1, Vzz's sign and axis say little.", "The remaining notes are on the crystal's structure and ground state.", "The ground state's bands, in r²SCAN+rVV10, touch or overlap only slightly, and that functional can close a real gap."]}, "run_times": {"this_property": ["r²SCAN+rVV10 single point with electric field gradients (16 atoms, 500 k-points): 4.2 min on 16 vCPUs (Intel Xeon).", "r²SCAN+rVV10 single point with electric field gradients on a coarser k-mesh as a check (16 atoms, 6×6×6 k-mesh): 2.6 min on 4 vCPUs (Intel Xeon).", "r²SCAN+rVV10 single point (16 atoms, 6×6×6 k-mesh): 28 s on 16 vCPUs (AMD EPYC).", "Together these used 85 vCPU-minutes."]}}